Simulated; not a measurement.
{"formula": "La3RuIn3Ge2", "space_group": "P-62m", "property": "plasma frequency and Fermi velocity", "method": {"name": "r²SCAN", "program": "The DFT code and BoltzTraP2 26.3.1", "known_error": "In our tests on 28 metals, its plasma frequencies missed the measured ones by 13% in the median and were mostly too high, most of all in the magnets Fe and FeSn, at 1.7 and 2.6 times the measured."}, "notes": ["BoltzTraP2 interpolated the bands from 96 irreducible k-points. The sums over the Fermi surface are at 300 K, without spin–orbit coupling. The plasma frequency is Drude's, unscreened. All electrons are taken to have one mean free path λ, which isn't calculated. Correlations that make electrons heavier are left out."], "values": {"plasma_frequency_eV": 2.22, "rms_fermi_velocity_1e5_m_per_s": 3.17, "resistivity_times_mean_free_path_1e-16_ohm_m2": 33.5, "lowest_plasma_frequency_eV": 2.1, "highest_plasma_frequency_eV": 2.45, "resistivity_times_mean_free_path_along_best_axis_1e-16_ohm_m2": 24.7, "resistivity_times_mean_free_path_along_worst_axis_1e-16_ohm_m2": 40.8}, "structure": {"cell": {"a": 7.514, "c": 4.545}, "sites": [["La", "3f", 0.4008, 0, 0], ["Ru", "1a", 0, 0, 0], ["In", "3g", 0.7655, 0, 0.5], ["Ge", "2d", "1/3", "2/3", 0.5]], "relaxed_in": "r²SCAN", "starting_structure": "a calculated one from the Alexandria database"}, "ground_state": {"method": "r²SCAN", "program": "dft", "energy_above_hull_meV_per_atom": 6, "magnetic_order": "none"}, "notes_on_the_results": {"notes": ["The plasma frequency is 2.10 eV in the ab plane and 2.45 along c, with a root mean square of 2.22. On their own k-mesh, these sums have 0.46 states per eV and atom at the Fermi level.", "The resistivity times λ is 40.8 × 10⁻¹⁶ Ω m² in the ab plane and 24.7 along c, with a harmonic mean of 33.5."]}, "run_times": {"this_property": ["r²SCAN single point with band energies (9 atoms, 243 k-points, bands at 42 k-points): 31 s on 4 vCPUs (AMD EPYC).", "r²SCAN single point with band energies, 2 runs (9 atoms, 243 k-points): 12 s (bands at 96 k-points) and 29 s (bands at 320 k-points) on 16 vCPUs (AMD EPYC).", "BoltzTraP2, band interpolation and Boltzmann transport, 2 runs (9 atoms, 6 bands): 3 s (96 irreducible k-points) and 4 s (42 irreducible k-points) on 4 vCPUs (AMD EPYC).", "Together these used 13 vCPU-minutes."]}}